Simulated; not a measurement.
{"subject": "Segregation of Ti to the coincidence interface of Ru(0001) with N-terminated wurtzite AlN(000-1)", "series": ["Guests at the coincidence interface of Ru(0001) with N-terminated wurtzite AlN(000-1), in which the guest changes", "Ti at the interfaces of Ru (hcp), in which the other material or the faces that meet changes"], "method": "Plane-wave PAW r²SCAN, at a cutoff of 510 eV, with no spin–orbit coupling, zero-point energy or entropy. The periodic cell has 156 sites and one guest for every 0.76 nm² of the interface, 9.4 Å from its images. Its size is fixed, and its second interface, whose atoms are held, is 15.0 Å away across the Ru. The learned potential PET-MAD proposed forms at the interface from 19 starts. r²SCAN relaxed 3 of those forms, mostly the likeliest to be lowest. The perfect crystal, in a cell of 96 sites, was searched likewise. The starts had the guest both on sites and in holes, and an atom that it replaces goes to the perfect crystal. A guest beside a vacancy wasn't tried, and a large one may lie lower there. Nor was it tried on the sites of the AlN or inside that, where it may lie lower. Relaxations ran to 0.015 eV/Å, looser than the program's default, on 6 k-points with a Gaussian smearing of 0.25 eV. Each energy is a single point on 31 k-points, at a smearing of 0.15 eV, with a search for lower electronic states, extrapolated to no smearing. In those the program solves a few k-points and interpolates to the rest, which isn't its default, and the search's trials take a coarser mesh. The other cells' meshes are about as dense. The other methods are such single points on r²SCAN's lowest structures, scaled to their own volume of Ru: PBEsol (480 eV, lengths × 0.9954) and RPBE (480 eV, lengths × 1.0116). Neighbours are an element's atoms up to 1.25 times as far as its nearest. A segregation energy is a form's energy less that of the guest's lowest form in the perfect crystal, so a negative one means that the interface binds it. Whether the guest would dissolve or precipitate isn't tested.", "known_errors": "In our tests on 6 cases at interfaces, twice the area moved the lowest segregation energy by 0.04 eV on average (8% of the mean size, and at most 0.11 eV), and the change in the work of separation by 0.07 eV on average (8% of the mean size, and at most 0.18 eV). Harder searches on other potentials found a form over 0.05 eV lower, in the bulk or at the interface, in none of 20 random cases, and on the faces in 4 of 20. None of those tests had a compound wire or SiO2. ", "lab_check": "Too few measurements could be compared to pass or fail our segregation energies at interfaces. Against the only one, a loosely measured enthalpy at Al's interface with Al₂O₃, r²SCAN bound the guest too weakly, by 57% of the measured size.", "clean_interface": {"method": "r²SCAN", "surface_cells_of_wire_and_partner": [4, 3], "angle_between_their_shortest_lattice_vectors_deg": 30.0, "wire_strain_percent": 0, "partner_principal_strains_percent": [0.5, 0.5], "wire_thickness_A": 15.0, "partner_thickness_A": 10.3, "wire_atoms_in_a_full_layer": 12, "wire_atoms_added_at_the_interface": 0, "wires_outer_layers": [{"atoms": 12, "spacing_from_the_partners_first_layer_A": 2.09}], "pairs_across_the_interface": {"Ru-Al": {"shortest_A": 2.83, "within_3.2_A": {"pairs_per_nm2": 11.8, "mean_A": 2.83}}, "Ru-N": {"shortest_A": 2.2, "within_2.6_A": {"pairs_per_nm2": 11.8, "mean_A": 2.2}}}, "work_of_separation_J_m2": 3.52, "work_of_parting_one_layer_within_the_wire_J_m2": 5.36, "found_by": "learned potentials' searches over translations and the number of the wire's atoms, with the lowest forms relaxed in r²SCAN. The orientation and termination were chosen, and the interface was kept sharp."}, "in_the_perfect_crystal": [{"form": "in place of Ru", "r²SCAN": {"site_without_the_guest": {"neighbours": "12 Ru at a mean 2.67 Å", "Voronoi_volume_A3": 13.5}, "guest_to_neighbours_A": {"Ru": [2.66, 2.66, 2.66, 2.66, 2.66, 2.66, 2.72, 2.73, 2.73, 2.73, 2.73, 2.73]}, "guest_Voronoi_volume_A3": 13.8, "largest_move_of_the_host_A": 0.02, "guest_Bader_charge_e": 1.46}}], "at_the_interface": [{"form": "in place of Ru, 0.5 Å from the plane (the roomiest site)", "such_places_per_nm2": 3.95, "r²SCAN": {"site_without_the_guest": {"neighbours": "9 Ru at a mean 2.65 Å, 3 N at a mean 2.80 Å and 3 Al at a mean 3.23 Å", "Voronoi_volume_A3": 13.7}, "guest_off_that_site_A": 0.6, "guest_to_neighbours_A": {"N": [2.3, 2.3, 2.3], "Ru": [2.58, 2.58, 2.58, 2.91, 2.92, 2.92, 3.05, 3.05, 3.05], "Al": [2.82, 2.83, 2.83]}, "guest_Voronoi_volume_A3": 13.1, "largest_move_of_the_host_A": 0.09, "guest_Bader_charge_e": 1.58, "segregation_energy_eV": -1.77}}, {"form": "in place of Ru, 1.0 Å from the plane", "such_places_per_nm2": 11.84, "r²SCAN": {"site_without_the_guest": {"neighbours": "1 N at a mean 2.20 Å, 9 Ru at a mean 2.67 Å and 3 Al at a mean 3.26 Å", "Voronoi_volume_A3": 13.3}, "guest_to_neighbours_A": {"N": [2.02], "Ru": [2.48, 2.67, 2.69, 2.71, 2.77, 2.79, 2.79, 2.91, 2.97], "Al": [2.78, 3.25, 3.3]}, "guest_Voronoi_volume_A3": 13.7, "largest_move_of_the_host_A": 0.11, "guest_Bader_charge_e": 1.53, "segregation_energy_eV": -0.78}}, {"form": "in place of Ru, 3.1 Å from the plane (the tightest site)", "such_places_per_nm2": 11.84, "r²SCAN": {"site_without_the_guest": {"neighbours": "12 Ru at a mean 2.65 Å", "Voronoi_volume_A3": 13.2}, "guest_to_neighbours_A": {"Ru": [2.49, 2.5, 2.68, 2.69, 2.7, 2.7, 2.7, 2.71, 2.71, 2.72, 2.72, 2.73]}, "guest_Voronoi_volume_A3": 13.4, "largest_move_of_the_host_A": 0.08, "guest_Bader_charge_e": 1.45, "segregation_energy_eV": -0.13}}], "lowest_form": {"segregation_energy_eV": {"r²SCAN": -1.77, "PBEsol": -1.81, "RPBE": -1.6}, "agreement": "The methods agree on the sign. In r²SCAN, PBEsol and RPBE the interface binds the guest. They span 0.21 eV, or 12% of the largest."}, "cohesion": {"method": "The cell is parted between its two materials by 13 Å of vacuum, with a dipole correction, and relaxed. The change in the work of separation is the guest's energy on the faces less that in its lowest form at the interface (Rice and Wang's measure), so a positive one strengthens it and a negative one embrittles it. This is ideal brittle parting, with no plasticity, and it matters only as far as the guest gathers there. r²SCAN relaxed 4 of the potential's forms on the faces. The two materials stay joined at the cell's second interface.", "lab_check": "This sort missed its lab check, of the sign of a guest's effect on adhesion. With the guest in the lowest form that counted on either face, r²SCAN (in some cases r²SCAN+rVV10) had the right sign in 12 of 13 cases where it lowers a measured adhesion, and in 6 of 11 where it raises one (3 of 11 before we found values on oxides' faces unsound, and stopped counting them). With the guest kept on the wire's face those were 9 of 13 and 9 of 11. Most of the measurements are loose, and a bare face can be far more reactive than a real one.", "doubts": ["Some of these results are doubtful; see the notes after them."], "with_the_guest_on_the_face_of_the_wire": {"form": "in place of Ru, 2.0 Å beneath the outermost plane of the face of Ru", "r²SCAN": {"site_without_the_guest": {"neighbours": "12 Ru at a mean 2.65 Å", "Voronoi_volume_A3": 13.2}, "guest_to_neighbours_A": {"Ru": [2.54, 2.54, 2.54, 2.71, 2.72, 2.72, 2.72, 2.72, 2.72, 2.72, 2.72, 2.72]}, "guest_Voronoi_volume_A3": 13.4, "largest_move_of_the_host_A": 0.03, "guest_Bader_charge_e": 1.46, "change_in_work_function_eV": -0.08, "segregation_energy_eV": -0.43}, "change_in_work_of_separation_eV_per_guest": {"r²SCAN": 1.34, "PBEsol": 1.41, "RPBE": 1.21}, "at_this_coverage": {"r²SCAN": {"J_m2": 0.28, "percent_of_the_clean_work": 8.0}}, "agreement": "The methods agree on the sign. In r²SCAN, PBEsol and RPBE it raises the work of this parting, which isn't the easiest. They span 0.20 eV, or 14% of the largest."}, "with_the_guest_on_the_face_of_the_other_material": {"form": "added, 1.1 Å beyond the outermost plane of the face of AlN", "r²SCAN": {"guest_to_neighbours_A": {"N": [1.87, 1.87, 1.87], "Al": [2.56, 2.56, 2.56]}, "largest_move_of_the_host_A": 0.34, "guest_Bader_charge_e": 1.89, "change_in_work_function_eV": -1.02, "segregation_energy_eV": -4.15}, "change_in_work_of_separation_eV_per_guest": {"r²SCAN": -2.38, "PBEsol": -3.48, "RPBE": -2.87}, "at_this_coverage": {"r²SCAN": {"J_m2": -0.5, "percent_of_the_clean_work": -14.3}}, "agreement": "The methods agree on the sign. In r²SCAN, PBEsol and RPBE it lowers the work of separation of the interface. They span 1.10 eV, or 32% of the largest."}, "notes_on_the_results": {"doubts": ["In r²SCAN, PBEsol and RPBE, on the faces, the cell without the guest is magnetic, and the guest can change its moments."]}}, "structure": {"about": "The lowest form at the interface, relaxed in r²SCAN, in Å, from the guest outwards. The interface is normal to z.", "cell": [[8.113, 4.684, 0.0], [-8.113, 4.684, 0.0], [0.0, 0.0, 25.293]], "atoms": "Ti 0.00 0.00 0.00; N 0.87 1.51 1.50; N -1.74 -0.01 1.50; N 0.88 -1.51 1.50; Ru -2.51 -0.01 -0.58; Ru 1.26 2.18 -0.57; Ru 1.26 -2.18 -0.57; Al -0.92 1.59 2.14; Al 1.85 0.00 2.14; Al -0.92 -1.60 2.14; Ru -1.42 2.48 -0.55; Ru -1.43 -2.48 -0.55; Ru 2.87 -0.01 -0.55; Ru -1.31 0.80 -2.64; Ru 1.35 0.73 -2.63; Ru -0.04 -1.54 -2.64; N -1.79 3.11 1.54; N 3.60 -0.01 1.54; N -1.80 -3.11 1.54; Ru 0.00 3.11 -2.60; Ru -2.69 -1.56 -2.60; Ru 2.70 -1.56 -2.60; Al -3.59 0.00 2.04; Al 1.80 3.10 2.04; Al 1.79 -3.11 2.04; N -0.90 1.55 4.01; N 1.80 0.00 4.01; N -0.90 -1.56 4.01; Ru -4.13 2.20 -0.55; Ru -4.13 -2.21 -0.55; Ru 0.00 0.00 -4.73; Ru -4.03 0.76 -2.62; Ru 2.68 3.11 -2.62; Ru 1.36 -3.87 -2.62; Ru 4.07 0.81 -2.62; Al -1.81 0.00 4.58; Al 0.91 1.56 4.58; Al 0.91 -1.57 4.58; N -4.49 -1.58 1.52; N -4.50 1.58 1.52; Al 4.51 1.55 2.08; Al 4.51 -1.56 2.08; N -3.60 0.00 3.96; N 1.80 3.11 3.96; N 1.80 -3.12 3.96; Ru -5.41 0.00 -0.61; Ru 5.41 0.00 -0.61; Ru -2.69 0.00 -4.74; Ru 1.35 2.33 -4.74; Ru 1.35 -2.33 -4.74; Ru -1.35 2.35 -4.75; Ru -1.36 -2.35 -4.75; Ru 2.72 -0.01 -4.75; Al -1.80 3.13 4.58; Al 3.61 0.00 4.58; Al -1.80 -3.13 4.58; Ru 5.38 -1.58 -2.62; N 4.51 1.55 3.99; N 4.51 -1.56 3.99; Al -4.51 1.56 4.55; Al -4.51 -1.56 4.55; Ru -4.05 -2.34 -4.73; Ru -4.06 2.33 -4.73; N -1.80 0.00 6.48; N 0.90 1.56 6.48; N 0.90 -1.57 6.48; Ru 1.36 0.78 -6.88; Ru -1.35 0.78 -6.88; Ru 0.00 -1.57 -6.88; Ru -5.41 0.00 -4.74; Ru 5.41 0.00 -4.73; Al -0.90 1.56 7.06; Al 1.81 0.00 7.06; Al -0.90 -1.57 7.06; Ru 6.79 0.75 -2.62; N -7.23 -0.01 1.52; N -1.80 3.12 6.48; N 3.61 0.00 6.48; N -1.80 -3.13 6.48; Al 7.20 0.00 2.08; Ru 0.00 3.12 -6.87; Ru -2.70 -1.57 -6.87; Ru 2.71 -1.56 -6.87; Al 1.81 3.12 7.05; Al -3.60 0.00 7.05; Al 1.81 -3.13 7.05; Ru -7.95 -0.01 -0.56; N -4.51 1.55 6.46; Ru -2.70 3.12 -6.88; Ru -4.06 0.78 -6.88; N -4.51 -1.56 6.46; Ru 4.06 0.78 -6.88; N 7.21 0.00 3.99; Al 4.51 1.56 7.06; Al 4.51 -1.57 7.06; Al -7.21 0.00 4.55; Ru -5.40 -1.56 -6.88; Ru 0.00 0.00 -9.01; N -0.90 1.56 8.96; N 1.81 0.00 8.96; N -0.90 -1.57 8.96; Ru -8.10 -0.01 -4.73; Ru -1.35 2.33 -9.03; Ru -1.34 -2.34 -9.03; Ru 2.70 0.00 -9.03; Ru 1.36 2.34 -9.03; Ru -2.71 0.00 -9.03; Ru 1.36 -2.35 -9.03; N 1.80 3.11 8.96; N -3.60 0.00 8.96; N 1.80 -3.12 8.96; N -7.21 0.00 6.46; Ru -6.76 0.77 -6.88; Ru 6.76 0.78 -6.88; Al 0.89 1.54 9.58; Al -1.78 0.00 9.58; Al 0.89 -1.55 9.58; Al 7.22 0.00 7.06; N 4.51 1.56 8.96; N 4.51 -1.57 8.96; Ru -4.05 2.35 -9.02; Ru -0.01 4.68 -9.02; Ru 4.06 2.33 -9.02; Al -1.81 3.14 9.58; Al -1.81 -3.14 9.58; Al 3.63 0.00 9.58; Ru -5.41 0.00 -9.02; Ru 5.41 0.00 -9.02; Al -4.52 1.54 9.58; Al -4.52 -1.55 9.58; Ru -1.36 0.75 -11.15; Ru 1.34 0.79 -11.15; Ru 0.03 -1.56 -11.15; N 7.22 0.00 8.96; Ru 0.00 3.12 -11.13; Ru -2.70 -1.57 -11.14; Ru 2.71 -1.57 -11.13; Ru -2.68 3.12 -11.14; Ru 4.05 0.76 -11.14; Ru -1.36 -3.89 -11.14; Ru -4.07 0.80 -11.14; Al -7.19 0.00 9.58; Ru 0.00 0.00 12.05; Ru -1.34 2.34 12.08; Ru 2.70 -0.01 12.08; Ru -1.35 -2.34 12.08; Ru 1.35 2.35 12.08; Ru -2.71 -0.01 12.08; Ru 1.36 -2.35 12.08; Ru -5.38 -1.56 -11.14; Ru -0.01 4.67 12.08; Ru -4.04 -2.35 12.08; Ru 4.05 -2.34 12.08; Ru -6.77 0.75 -11.14; Ru -5.41 0.00 12.05; Ru 5.41 0.00 12.05"}, "run_times": ["relaxations with the learned potential PET-MAD, which propose the guest's sites, 3 runs (96 to 156 atoms): 117 to 285 s each on 16 vCPUs (AMD EPYC, Intel Xeon).", "r²SCAN relaxation, 9 runs (96 to 156 atoms): 80 to 1,442 s each on 8 vCPUs (AMD EPYC, Intel Xeon).", "r²SCAN single point, with a search for lower electronic states, in the DFT code, 2 runs (96 atoms): 664 to 1,200 s each on 8 vCPUs (AMD EPYC).", "PBEsol stresses of the perfect crystal, for its lattice, in the DFT code (2 atoms): 13 s on 16 vCPUs (AMD EPYC).", "PBEsol single point, with a search for lower electronic states, in the DFT code, 2 runs (96 atoms): 517 to 578 s each on 8 vCPUs (AMD EPYC).", "RPBE stresses of the perfect crystal, for its lattice, in the DFT code (2 atoms): 13 s on 16 vCPUs (AMD EPYC).", "RPBE single point, with a search for lower electronic states, in the DFT code, 2 runs (96 atoms): 588 to 621 s each on 8 vCPUs (AMD EPYC).", "r²SCAN single point, with a search for lower electronic states, in the DFT code, 4 runs (156 atoms): 774 to 1,323 s each on 16 vCPUs (AMD EPYC, Intel Xeon).", "PBEsol single point, with a search for lower electronic states, in the DFT code, 2 runs (156 atoms): 506 to 535 s each on 16 vCPUs (AMD EPYC).", "RPBE single point, with a search for lower electronic states, in the DFT code, 2 runs (156 atoms): 441 to 764 s each on 16 vCPUs (AMD EPYC, Intel Xeon).", "r²SCAN relaxation, 4 runs (156 to 157 atoms): 1,173 to 6,772 s each on 16 vCPUs (AMD EPYC, Intel Xeon).", "r²SCAN relaxation, 2 runs (156 atoms): 36 to 77 s each on one H100.", "r²SCAN single point, with a search for lower electronic states, in the DFT code (156 atoms): 125 s on one H200.", "r²SCAN single point, with a search for lower electronic states, in the DFT code, 3 runs (156 to 157 atoms): 82 to 133 s each on one H100.", "PBEsol single point, with a search for lower electronic states, in the DFT code, 3 runs (156 to 157 atoms): 47 to 133 s each on one H100.", "PBEsol single point, with a search for lower electronic states, in the DFT code (156 atoms): 87 s on one H200.", "RPBE single point, with a search for lower electronic states, in the DFT code, 3 runs (156 to 157 atoms): 73 to 103 s each on one H100.", "RPBE single point, with a search for lower electronic states, in the DFT code (156 atoms): 95 s on one H200."]}